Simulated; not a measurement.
{"formula": "NaCuCl4", "space_group": "P2_1/c", "property": "refractive index and optical absorption", "method": {"name": "r²SCAN+rVV10 by independent particles, moved to HSE06's gap, without excitons, local fields, phonons or spin–orbit coupling", "program": "dft", "known_error": "In our tests on 54 crystals with direct gaps over 1.2 eV, it missed the refractive index measured below the gap by 3% on average, while Abbe numbers were about a quarter too high, and absorption near the edge was often only half the measured."}, "notes": ["Coordinates of k are in the reciprocal axes of the conventional cell."], "caution": "Some of these results are doubtful; see the notes after them.", "structure": {"cell": {"a": 6.762, "b": 6.066, "c": 7.484, "beta": 117.21}, "sites": [["Na", "2a", 0, 0, 0], ["Cu", "2d", 0.5, 0, 0.5], ["Cl", "4e", 0.1685, 0.1384, 0.3899], ["Cl", "4e", 0.365, 0.7653, 0.7807]], "relaxed_in": "r²SCAN+rVV10", "starting_structure": "a calculated one from the Alexandria database"}, "values": {"refractive_index_at_long_wavelengths": 2.32, "electronic_permittivity": 5.45, "refractive_index_at_589_nm": 3.19, "refractive_index_at_589_nm_by_polarisation": {"at 14° from c": 2.59, "along b": 2.7, "at 41° from a": 4.17}, "birefringence_at_long_wavelengths": 0.698, "birefringence_at_589_nm": 1.579, "abbe_number": null, "onset_of_direct_absorption_at_1_per_μm_eV": 1.86, "onset_above_band_gap_eV": 0.08, "onset_of_direct_absorption_at_10_per_μm_eV": 1.97, "direct_absorption_at_589_nm_per_μm": 27, "efficiency_of_an_ideal_solar_cell_0.5_μm_thick_by_direct_absorption_percent": 24.6}, "ground_state": {"method": "r²SCAN+rVV10", "program": "dft", "energy_above_hull_meV_per_atom": 52, "magnetic_order": "none"}, "notes_on_the_results": {"notes": ["Every transition is moved up by 0.87 eV, which makes the least direct gap 1.85 eV, as in HSE06. The band gap in HSE06 is 1.78 eV, and without phonons nothing is absorbed between the two.", "The transition across r²SCAN+rVV10's least direct gap, at a point near k = (0.27, 0.02, 0.28), is forbidden or nearly so: its Kane energy 2|p|²/m is under 0.01 eV. No transition at that point up to 3.0 eV higher has a mean Kane energy of 1 eV.", "The polarisations' onsets lie close together: their spread, from where one reaches 1 per μm to where all do, is 0.02 eV.", "Up to 9 eV, the mean ε₂, smoothed by 0.1 eV, has peaks of 6.7 at 2.1 eV, 9.9 at 2.7 eV and 3.4 at 4.6 eV.", "Light of 589 nm lies above the direct gap, so the index there is the real part of a complex one, which we haven't tested and which can change fast with the wavelength. The mean index doesn't rise from 656 nm to 486, where it is 3.34 and 2.69, so it has no Abbe number.", "The mean indices, the absorption, its onsets and the efficiency are from n and k averaged over the three principal polarisations, whose permittivities are the eigenvalues of the complex tensor. The electronic permittivity is the mean of those eigenvalues in the static limit, and so needn't be the mean index squared. At 589 nm the three polarisations have indices of 2.59, 2.70 and 4.29, and coefficients 4πk/λ of 5.0, 14 and 62 per μm. The principal polarisations aren't all linear here, so their indices differ from those of linear ones, which give the birefringence. Where the polarisations differ much, a real film or powder can be far from their mean, depending on its grains' size and orientation.", "Sunlight (AM1.5G) offers 20.2 mA/cm² above the band gap of 1.78 eV, of which a film 500 nm thick on a mirror, with no reflection at its front, absorbs 18.1 by direct transitions. With only the radiative loss of a perfect absorber with that gap, a film's efficiency would be 24.6%.", "At photon energies where a polarisation has a negative ε₁ and an ε₂ under 0.05, it reflects light and hardly absorbs it, so its k counts as zero in the absorption, the onsets and the efficiency.", "If this gap lies between the filled and the empty d levels of Cu, HSE06 may overstate it, since in pyrite it sets such levels over 1 eV farther apart than GW does (Zhang and Jiang, 2021, Front. Chem. 9, 747972). The onsets would then be too high, and the index too low.", "The onsets share the error of HSE06's gap. In our one test on a compound with trivalent Cu, Ag or Au, the mixed-valent AgO, HSE06's gap was a few tenths of an eV narrower than the measured one. But that measurement is probably of its wider, direct gap, so the test may show no error. HSE06 often overstates other metals' gaps between d levels.", "The remaining notes are on the crystal's structure and ground state.", "At its size, the gap in r²SCAN+rVV10 is typically 20 to 40% too narrow, by our tests, and can be under half the real one."]}, "run_times": {"this_property": ["HSE06 single point with band energies (12 atoms, 64 k-points, bands at 3 k-points): 36 s on 16 vCPUs (Intel Xeon).", "r²SCAN+rVV10 single point with independent-particle optics (12 atoms, 120 k-points, 60-point k-mesh for the optics, 108 bands, k·p interpolation between the k-points): 24 s on 16 vCPUs (Intel Xeon).", "r²SCAN+rVV10 single point with independent-particle optics (12 atoms, 120 k-points, 1 k-point for the optics, 18 empty bands): 12 s on 16 vCPUs (Intel Xeon).", "Together these used 19 vCPU-minutes."]}}